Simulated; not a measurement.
{"formula": "LaPd6Al4", "space_group": "P-6m2", "property": "relaxed structure and formation energy", "method": {"name": "r²SCAN", "program": "dft", "known_error": "On alloys and other crystals with few anions or none in our tests, it missed measured formation enthalpies by 0.05 eV per atom and volumes by 1.5% on average. Its competing phases and elements may have used one too. Put on one zero, their energies agreed within 0.13 meV per atom in nine of ten, but about one magnetic run in fifty ended in another state."}, "notes": ["A learned potential took the relaxation's first steps, and DFT finished it. No distortion of lower symmetry was looked for, except any that an order of spins or orbitals brings, so the crystal may be unstable against one.", "The hull is built from a list of measured and predicted phases of these elements, in the same method. Most of those were relaxed by a learned potential and then loosely by DFT, which in a few left the potential's cell as it was.", "In our tests the cohesive energies of 22 transition metals missed by 0.4 eV per atom on average, and a compound carries its elements' errors in proportion.", "The states at the Fermi level are averaged over about 0.1 eV.", "A label such as Pd1 counts that element's sites, in the structure's order.", "The formation energy is relative to double hcp La, fcc Pd (ferromagnetic in r²SCAN, unlike the real metal; the moments lower that metal by about 10 meV per Pd atom) and fcc Al.", "Our list of phases has no other structure of this formula, so none was compared."], "values": {"formation_energy_eV_per_atom": -0.888, "energy_above_hull_meV_per_atom": 28, "cohesive_energy_eV_per_atom": 4.79, "band_gap_eV": 0.0, "states_at_fermi_level_per_eV_per_atom": 0.49, "unenhanced_sommerfeld_coefficient_mJ_per_K2_per_mol_of_atoms": 1.15, "density_g_per_cm3": 8.07, "volume_Å3_per_atom": 16.56, "magnetic_order": "none", "dimensions_of_bonding": 3, "is_polar": false, "nearest_neighbours_Å": {"Pd–Al": 2.52, "La–Pd": 3.21}, "neighbours": {"La": "12 Pd (6 at 3.21 and 6 at 3.67 Å), 6 Al at 3.25 Å and 2 La at 3.95 Å", "Pd1": "5 Al (1 at 2.52 and 4 at 2.58 Å), 6 Pd (2 at 2.94 and 4 at 2.97 Å) and 2 La at 3.67 Å", "Pd2": "4 Al (2 at 2.56 and 2 at 2.59 Å), 6 Pd (2 at 2.90 and 4 at 2.97 Å) and 2 La at 3.21 Å [distorted cuboctahedron]", "Al1": "9 Pd (3 at 2.52 and 6 at 2.59 Å) [tricapped trigonal prism]", "Al2": "6 Pd (2 at 2.56 and 4 at 2.58 Å), 2 Al at 2.83 Å and 2 La at 3.25 Å"}, "lowest_mixture_of_other_formulas": [{"formula": "PdAl", "space_group": "P2_13", "share_of_atoms": 0.545, "formation_energy_eV_per_atom": -0.926, "structure_is_from": "the Materials Project"}, {"formula": "La2Pd6Al", "space_group": "R-3m", "share_of_atoms": 0.273, "formation_energy_eV_per_atom": -0.894, "structure_is_by_analogy": true}, {"formula": "LaPd3Al2", "space_group": "Pnma", "share_of_atoms": 0.182, "formation_energy_eV_per_atom": -0.915, "structure_is_from": "OQMD"}], "energy_above_that_mixture_meV_per_atom": 28}, "structure": {"cell": {"a": 7.295, "c": 3.952}, "sites": [["La", "1a", 0, 0, 0], ["Pd", "3j", 0.5324, 0.4676, 0], ["Pd", "3k", 0.2006, 0.7994, 0.5], ["Al", "1c", "1/3", "2/3", 0], ["Al", "3k", 0.7958, 0.2042, 0.5]], "relaxed_in": "r²SCAN", "before_relaxation": {"source": "a calculated one from the Alexandria database", "space_group": "P-6m2", "cell": {"a": 7.363, "c": 3.958}, "sites": [["La", "1a", 0, 0, 0], ["Pd", "3j", 0.5329, 0.4671, 0], ["Pd", "3k", 0.1999, 0.8001, 0.5], ["Al", "1c", "1/3", "2/3", 0], ["Al", "3k", 0.797, 0.203, 0.5]]}}, "notes_on_the_results": {"notes": ["The relaxed crystal is itself among the listed phases, one from Alexandria.", "No lower state came from starting with parallel spins."]}, "run_times": {"relaxation_and_ground_state": ["The learned potential PET-MAD, first guess at the structure, which DFT may not use (11 atoms): 12 s on 4 vCPUs (AMD EPYC).", "r²SCAN single point, 5 runs (11 atoms): from 10 s (225 k-points, light settings) to 26 s (637 k-points) on 4 vCPUs (AMD EPYC), summing to 90 s.", "r²SCAN relaxation (11 atoms, 250 k-points, 5 steps): 10 s on 16 vCPUs (AMD EPYC).", "r²SCAN single point with band energies (11 atoms, 360 k-points, bands at 128 k-points): 14 s on 16 vCPUs (AMD EPYC).", "Together these used 13 vCPU-minutes."]}}